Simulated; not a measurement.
{"material": "Mo on GaAs(110)", "family": "semiconductors under one contact", "design": {"semiconductor": "GaAs", "face": "(110)", "contact": "Mo"}, "name": "Mo on GaAs(110)", "semiconductor": "GaAs", "semiconductor_face": "(110)", "contact": "Mo", "contact_structure": "bcc", "contact_space_group": "Im-3m", "spin": "none, so any magnetic order is left out", "terminating_element": null, "segregated_element": null, "method": "Periodic cells of alternating semiconductor and contact, each with two interfaces and its own orientation of the contact, which takes the strain. The learned potential PET-MAD chose each cell's endings and arrangement. Our DFT code then relaxed all but the semiconductor's middle in r²SCAN (PAW, 480 eV). A barrier joins r²SCAN's Fermi level to the bulk's HSE06 band edges through the electrostatic potential in that middle, with spin–orbit coupling in the valence edge. It and the interface energy are means of the cell's two interfaces. The interface energy is against the bulk semiconductor and the strained contact, whose strain energy is the learned potential's, at the chemical potentials given, and against the pure element for any added atoms. A relaxation has settled once its forces are under 0.12 eV/Å and the next step promises under 0.03 eV, or once they are under 0.35 eV/Å and two steps have gained under 0.03 eV.", "check_against_measurements": {"summary": "The calculated electron barriers were compared with 84 published values, for cleanly laid metals and a few silicides on 16 semiconductors, and their difference between two semiconductors under one contact was 0.42 eV off (root mean square), or 0.38 eV without two partly finished cases. Diamond, SiC, GaN and ZnO were then set aside, as their barriers had been 0.6 to 1.2 eV off in separate checks of changing the contact, and on the other eleven it was 0.30 eV off, against 0.58 eV for predicting none, with barriers that were 0.16 eV too low on average, and nearly 0.4 eV on ZnS, ZnTe and CdTe. The difference between two contacts on one III–V crystal was worse than predicting none, and so was that between two nitrides or other such compounds on Si or Ge. On Ge, counting a later comparison, six of the seven contacts that were calculated under 0.35 eV measure 0.49 to 0.60. The ordered alloys, InAs, GaSb, AlSb, AlP, BP, BAs, BeTe, CdSe, the polar faces of CdS, compound contacts on any of these but Si and Ge, hole barriers, interface energies and the effect of changing the face are unchecked.", "properties": {"electron barrier": {"bar": "missed, with an error in a change of 0.42 eV, against a bar of 0.40 and 1.50 for predicting no change, once two partly finished cases are counted", "least_change_taken_as_resolved": "0.45 eV"}}, "failed": {"a barrier's change between two contacts on one III–V crystal": "an error in a change of 0.22 eV, against a bar of 0.40 and 0.17 for predicting no change", "a barrier's change between two nitrides or other such compounds on Si or Ge": "an error in a change of 0.36 eV, against a bar of 0.40 and 0.26 for predicting no change"}}, "notes": ["arsenic's chemical potential is against its layers as r²SCAN relaxed them, which lie much further apart than in grey arsenic", "every interface is clean and at 0 K; the search lets the outer 3 to 4 Å of each crystal mix, which for a reactive metal can take up most or all of the contact, as that may be only 11 Å thick", "the search is short and can miss the lowest arrangement, and the barriers have no image lowering or band bending", "VASP supplied the band edges' small steps from the k-mesh to the true extrema, and the spin–orbit shift", "the k-mesh is shifted to leave out the zone's centre, so states at a band's very edge aren't sampled; a negative barrier means that the Fermi level lies in the band, and its size is rough"], "caution": "Some of these results are doubtful; see the notes after them.", "electron_barrier_eV": 0.43, "hole_barrier_eV": 0.79, "hse06_band_gap_eV": 1.23, "interface_energy_J_per_m2": 1.29, "values_are": "means over the cells", "cells_without_a_result": 0, "barrier_standard_error_eV": 0.09, "barrier_standard_error_is": "from these cells' scatter", "chemical_potentials_against_the_elements_eV": {"Ga": -0.45, "As": -0.45, "Mo": 0.0}, "cells": [{"contact_face": "(100)", "contact_strains_percent": [3.9, -2.0], "area_angstrom2": 90.9, "formula": "As54Ga52Mo72", "electron_barrier_eV": 0.53, "hole_barrier_eV": 0.7, "interface_energy_J_per_m2": 1.08, "k_mesh": [4, 4, 1], "largest_force_eV_per_angstrom": 0.078, "relaxation_settled": true, "thickest_mixed_layer_angstrom": 0.0, "contact_atoms": 72, "contact_atoms_over_3.6_angstrom_from_the_semiconductors": 36, "structure_from_the_learned_potential": {"lattice_angstrom": [[8.019, 5.671, 0.0], [-8.019, 5.671, 0.0], [-5.359, 0.955, 38.687]], "species": ["Mo", "Mo", "Mo", "Mo", "Mo", "Mo", "Mo", "Mo", "Mo", "Mo", "Mo", "Mo", "Mo", "Mo", "Mo", "Mo", "Mo", "Mo", "Mo", "Mo", "Mo", "Mo", "Mo", "Mo", "Mo", "Mo", "Mo", "As", "As", "Ga", "Ga", "As", "Ga", "As", "Ga", "As", "As", "As", "As", "As", "Ga", "Ga", "Ga", "Ga", "Ga", "Ga", "As", "Ga", "Ga", "As", "As", "As", "Ga", "As", "Ga", "As", "Ga", "As", "Ga", "As", "Ga", "As", "Ga", "As", "Ga", "As", "Ga", "As", "Ga", "As", "Ga", "As", "Ga", "As", "Ga", "As", "Ga", "As", "Ga", "As", "Ga", "As", "Ga", "As", "Ga", "As", "Ga", "As", "Ga", "As", "Ga", "As", "Ga", "As", "Ga", "As", "Ga", "As", "Ga", "As", "Ga", "As", "Ga", "As", "Ga", "As", "Ga", "As", "As", "As", "As", "Ga", "Ga", "As", "Ga", "Ga", "Ga", "Ga", "Ga", "Ga", "As", "As", "As", "As", "As", "Ga", "As", "Ga", "As", "Ga", "Ga", "As", "As", "Mo", "Mo", "Mo", "Mo", "Mo", "Mo", "Mo", "Mo", "Mo", "Mo", "Mo", "Mo", "Mo", "Mo", "Mo", "Mo", "Mo", "Mo", "Mo", "Mo", "Mo", "Mo", "Mo", "Mo", "Mo", "Mo", "Mo", "Mo", "Mo", "Mo", "Mo", "Mo", "Mo", "Mo", "Mo", "Mo", "Mo", "Mo", "Mo", "Mo", "Mo", "Mo", "Mo", "Mo", "Mo"], "cartesian_positions_angstrom": [[-0.563, 6.998, -17.006], [-5.024, 6.366, -17.002], [-3.238, 8.885, -17.0], [3.888, 7.629, -16.996], [0.322, 2.586, -16.991], [2.107, 5.11, -16.983], [6.558, 5.736, -16.981], [-2.346, 4.477, -16.979], [1.215, 9.516, -16.969], [-0.118, 4.79, -15.442], [4.321, 5.436, -15.425], [-7.245, 6.042, -15.419], [-4.585, 4.17, -15.414], [-2.781, 6.67, -15.407], [2.532, 2.912, -15.404], [-1.021, 9.209, -15.4], [1.679, 7.304, -15.382], [-1.913, 2.286, -15.375], [-0.511, 6.952, -13.919], [-5.021, 6.302, -13.905], [-3.298, 8.945, -13.905], [0.312, 2.596, -13.871], [3.903, 7.664, -13.867], [6.515, 5.701, -13.861], [2.085, 5.05, -13.846], [-2.323, 4.521, -13.826], [1.262, 9.561, -13.807], [-1.026, 9.106, -12.606], [-7.311, 6.086, -12.534], [1.703, 7.331, -12.449], [-2.78, 6.826, -12.452], [4.244, 5.426, -12.463], [-1.904, 2.298, -12.414], [-0.108, 4.78, -12.373], [2.553, 2.745, -12.345], [-4.45, 4.276, -12.295], [6.067, 7.25, -10.018], [-2.111, 6.861, -10.021], [1.931, 7.014, -10.002], [-5.804, 7.308, -9.966], [-7.867, 6.016, -9.968], [4.07, 5.814, -9.972], [-0.044, 5.568, -9.955], [-4.131, 5.491, -9.943], [-2.017, 8.479, -8.091], [1.927, 8.484, -8.024], [-0.011, 9.966, -8.147], [-1.999, 2.868, -7.963], [2.082, 2.901, -7.933], [4.067, 4.298, -8.045], [0.02, 4.209, -7.962], [-4.071, 4.157, -7.953], [-4.01, 5.671, -6.015], [2.005, 7.088, -6.015], [0.0, 0.0, -6.015], [-2.005, 7.088, -6.015], [0.0, 5.671, -6.015], [-2.005, 1.418, -6.015], [4.01, 5.671, -6.015], [2.005, 1.418, -6.015], [-2.005, 8.506, -4.01], [-4.01, 4.253, -4.01], [2.005, 2.835, -4.01], [0.0, 9.924, -4.01], [2.005, 8.506, -4.01], [0.0, 4.253, -4.01], [-2.005, 2.835, -4.01], [4.01, 4.253, -4.01], [-8.019, 5.671, -2.005], [-2.005, 7.088, -2.005], [4.01, 5.671, -2.005], [2.005, 1.418, -2.005], [-4.01, 5.671, -2.005], [2.005, 7.088, -2.005], [0.0, 5.671, -2.005], [6.015, 7.088, -2.005], [2.005, 2.835, 0.0], [0.0, 9.924, 0.0], [-2.005, 2.835, 0.0], [4.01, 4.253, 0.0], [-2.005, 8.506, 0.0], [-4.01, 4.253, 0.0], [2.005, 8.506, 0.0], [0.0, 4.253, 0.0], [4.01, 5.671, 2.005], [-6.015, 7.088, 2.005], [0.0, 5.671, 2.005], [-2.005, 1.418, 2.005], [0.0, 0.0, 2.005], [-2.005, 7.088, 2.005], [-4.01, 5.671, 2.005], [2.005, 7.088, 2.005], [-2.005, 2.835, 4.01], [4.01, 4.253, 4.01], [2.005, 8.506, 4.01], [0.0, 4.253, 4.01], [2.005, 2.835, 4.01], [0.0, 9.924, 4.01], [-2.005, 8.506, 4.01], [-4.01, 4.253, 4.01], [0.0, 5.671, 6.015], [-2.005, 1.418, 6.015], [-4.01, 5.671, 6.015], [2.005, 7.088, 6.015], [4.01, 5.671, 6.015], [-6.015, 7.088, 6.015], [0.0, 0.0, 6.015], [-2.005, 7.088, 6.015], [-0.066, 4.158, 7.955], [4.025, 4.209, 7.962], [0.053, 9.97, 8.044], [-1.933, 8.574, 7.931], [2.005, 2.868, 7.963], [-4.025, 4.297, 8.146], [-2.088, 2.813, 8.025], [1.99, 8.48, 8.09], [-0.124, 5.492, 9.945], [3.965, 5.565, 9.955], [0.058, 11.483, 9.972], [-3.859, 6.016, 9.967], [-1.795, 7.31, 9.966], [5.938, 7.013, 10.006], [1.899, 6.859, 10.019], [-5.965, 7.248, 10.02], [-0.448, 4.27, 12.295], [-1.459, 8.407, 12.335], [3.895, 4.776, 12.373], [2.101, 2.298, 12.41], [0.226, 11.096, 12.461], [1.222, 6.832, 12.446], [5.712, 7.33, 12.448], [-3.308, 6.084, 12.532], [2.977, 9.107, 12.604], [-2.751, 3.89, 13.81], [1.68, 4.525, 13.828], [6.089, 5.047, 13.845], [-5.52, 5.704, 13.861], [-0.11, 1.992, 13.868], [-3.702, 8.264, 13.87], [0.704, 8.948, 13.906], [-1.018, 6.301, 13.903], [3.496, 6.951, 13.917], [2.091, 2.289, 15.377], [5.683, 7.307, 15.385], [2.984, 9.211, 15.397], [-1.485, 8.584, 15.404], [1.222, 6.674, 15.409], [-0.582, 4.173, 15.414], [-3.242, 6.045, 15.42], [0.305, 11.11, 15.429], [3.885, 4.793, 15.445], [-2.804, 3.852, 16.973], [1.655, 4.483, 16.982], [-5.48, 5.742, 16.981], [6.108, 5.116, 16.984], [-3.697, 8.264, 16.993], [-0.13, 1.964, 16.998], [0.763, 8.891, 17.004], [-1.024, 6.373, 17.001], [3.437, 7.004, 17.006], [-0.574, 4.168, 18.538], [1.205, 6.694, 18.544], [2.989, 9.208, 18.54], [2.097, 2.277, 18.527], [3.878, 4.801, 18.556], [5.659, 7.323, 18.532], [-3.254, 6.06, 18.544], [-1.466, 8.576, 18.539], [0.314, 11.1, 18.547], [-0.133, 1.969, 20.148], [1.651, 4.483, 20.146], [3.427, 7.007, 20.15], [-5.48, 5.747, 20.134], [-3.697, 8.269, 20.154], [6.106, 5.116, 20.145], [-2.804, 3.852, 20.144], [-1.025, 6.377, 20.147], [0.759, 8.894, 20.16]]}, "structure_relaxed_in_r2scan": {"lattice_angstrom": [[8.019, 5.671, 0.0], [-8.019, 5.671, 0.0], [-5.349, 0.954, 38.592]], "species": ["Mo", "Mo", "Mo", "Mo", "Mo", "Mo", "Mo", "Mo", "Mo", "Mo", "Mo", "Mo", "Mo", "Mo", "Mo", "Mo", "Mo", "Mo", "Mo", "Mo", "Mo", "Mo", "Mo", "Mo", "Mo", "Mo", "Mo", "As", "As", "Ga", "Ga", "As", "Ga", "As", "Ga", "As", "As", "As", "As", "As", "Ga", "Ga", "Ga", "Ga", "Ga", "Ga", "As", "Ga", "Ga", "As", "As", "As", "Ga", "As", "Ga", "As", "Ga", "As", "Ga", "As", "Ga", "As", "Ga", "As", "Ga", "As", "Ga", "As", "Ga", "As", "Ga", "As", "Ga", "As", "Ga", "As", "Ga", "As", "Ga", "As", "Ga", "As", "Ga", "As", "Ga", "As", "Ga", "As", "Ga", "As", "Ga", "As", "Ga", "As", "Ga", "As", "Ga", "As", "Ga", "As", "Ga", "As", "Ga", "As", "Ga", "As", "Ga", "As", "As", "As", "As", "Ga", "Ga", "As", "Ga", "Ga", "Ga", "Ga", "Ga", "Ga", "As", "As", "As", "As", "As", "Ga", "As", "Ga", "As", "Ga", "Ga", "As", "As", "Mo", "Mo", "Mo", "Mo", "Mo", "Mo", "Mo", "Mo", "Mo", "Mo", "Mo", "Mo", "Mo", "Mo", "Mo", "Mo", "Mo", "Mo", "Mo", "Mo", "Mo", "Mo", "Mo", "Mo", "Mo", "Mo", "Mo", "Mo", "Mo", "Mo", "Mo", "Mo", "Mo", "Mo", "Mo", "Mo", "Mo", "Mo", "Mo", "Mo", "Mo", "Mo", "Mo", "Mo", "Mo"], "cartesian_positions_angstrom": [[-0.562, 6.988, -16.978], [-5.014, 6.353, -16.97], [-3.244, 8.872, -16.973], [3.89, 7.616, -16.974], [0.323, 2.574, -16.968], [2.106, 5.094, -16.963], [6.561, 5.724, -16.961], [-2.345, 4.461, -16.953], [1.217, 9.499, -16.951], [-0.114, 4.772, -15.396], [4.315, 5.424, -15.391], [-7.248, 6.032, -15.381], [-4.572, 4.152, -15.37], [-2.782, 6.658, -15.366], [2.537, 2.889, -15.366], [-1.013, 9.188, -15.356], [1.685, 7.288, -15.358], [-1.91, 2.263, -15.354], [-0.518, 6.951, -13.943], [-5.016, 6.271, -13.9], [-3.266, 8.952, -13.924], [0.316, 2.581, -13.89], [3.904, 7.631, -13.896], [6.517, 5.671, -13.882], [2.093, 5.048, -13.86], [-2.336, 4.512, -13.845], [1.245, 9.572, -13.849], [-0.971, 9.088, -12.459], [-7.356, 6.064, -12.51], [1.688, 7.359, -12.404], [-2.778, 6.858, -12.412], [4.249, 5.385, -12.43], [-1.905, 2.303, -12.369], [-0.107, 4.757, -12.377], [2.613, 2.734, -12.309], [-4.447, 4.219, -12.275], [6.063, 7.259, -10.007], [-2.13, 6.829, -10.007], [1.915, 7.005, -9.993], [-5.802, 7.343, -9.976], [-7.866, 6.011, -9.994], [4.068, 5.809, -9.979], [-0.061, 5.539, -9.981], [-4.166, 5.47, -9.942], [-2.02, 8.473, -8.109], [1.913, 8.485, -8.026], [-0.014, 9.98, -8.143], [-2.002, 2.88, -7.96], [2.079, 2.914, -7.93], [4.069, 4.305, -8.037], [0.019, 4.216, -7.959], [-4.083, 4.153, -7.932], [-4.01, 5.671, -6.015], [2.005, 7.088, -6.015], [0.0, 0.0, -6.015], [-2.005, 7.088, -6.015], [0.0, 5.671, -6.015], [-2.005, 1.418, -6.015], [4.01, 5.671, -6.015], [2.005, 1.418, -6.015], [-2.005, 8.506, -4.01], [-4.01, 4.253, -4.01], [2.005, 2.835, -4.01], [0.0, 9.924, -4.01], [2.005, 8.506, -4.01], [0.0, 4.253, -4.01], [-2.005, 2.835, -4.01], [4.01, 4.253, -4.01], [-8.019, 5.671, -2.005], [-2.005, 7.088, -2.005], [4.01, 5.671, -2.005], [2.005, 1.418, -2.005], [-4.01, 5.671, -2.005], [2.005, 7.088, -2.005], [0.0, 5.671, -2.005], [6.015, 7.088, -2.005], [2.005, 2.835, 0.0], [0.0, 9.924, 0.0], [-2.005, 2.835, 0.0], [4.01, 4.253, 0.0], [-2.005, 8.506, 0.0], [-4.01, 4.253, 0.0], [2.005, 8.506, 0.0], [0.0, 4.253, 0.0], [4.01, 5.671, 2.005], [-6.015, 7.088, 2.005], [0.0, 5.671, 2.005], [-2.005, 1.418, 2.005], [0.0, 0.0, 2.005], [-2.005, 7.088, 2.005], [-4.01, 5.671, 2.005], [2.005, 7.088, 2.005], [-2.005, 2.835, 4.01], [4.01, 4.253, 4.01], [2.005, 8.506, 4.01], [0.0, 4.253, 4.01], [2.005, 2.835, 4.01], [0.0, 9.924, 4.01], [-2.005, 8.506, 4.01], [-4.01, 4.253, 4.01], [0.0, 5.671, 6.015], [-2.005, 1.418, 6.015], [-4.01, 5.671, 6.015], [2.005, 7.088, 6.015], [4.01, 5.671, 6.015], [-6.015, 7.088, 6.015], [0.0, 0.0, 6.015], [-2.005, 7.088, 6.015], [-0.074, 4.154, 7.933], [4.029, 4.216, 7.96], [0.058, 9.978, 8.039], [-1.931, 8.584, 7.932], [2.007, 2.881, 7.961], [-4.024, 4.312, 8.146], [-2.098, 2.815, 8.026], [1.99, 8.476, 8.11], [-0.156, 5.472, 9.944], [3.948, 5.544, 9.982], [0.056, 11.483, 9.982], [-3.856, 6.016, 9.997], [-1.791, 7.346, 9.982], [5.923, 7.01, 9.996], [1.879, 6.833, 10.008], [-5.967, 7.261, 10.01], [-0.44, 4.226, 12.278], [-1.4, 8.41, 12.314], [3.895, 4.766, 12.38], [2.1, 2.305, 12.373], [0.238, 11.059, 12.434], [1.232, 6.864, 12.412], [5.693, 7.366, 12.408], [-3.348, 6.068, 12.517], [3.037, 9.094, 12.46], [-2.769, 3.904, 13.856], [1.667, 4.518, 13.85], [6.095, 5.056, 13.861], [-5.52, 5.676, 13.884], [-0.109, 1.968, 13.901], [-3.694, 8.259, 13.895], [0.744, 8.957, 13.929], [-1.008, 6.277, 13.901], [3.489, 6.956, 13.946], [2.096, 2.271, 15.356], [5.689, 7.294, 15.365], [2.995, 9.197, 15.36], [-1.476, 8.566, 15.364], [1.225, 6.666, 15.376], [-0.567, 4.156, 15.371], [-3.237, 6.04, 15.386], [0.299, 11.1, 15.395], [3.89, 4.778, 15.4], [-2.799, 3.836, 16.959], [1.66, 4.47, 16.962], [-5.472, 5.733, 16.961], [6.114, 5.102, 16.964], [-3.691, 8.255, 16.971], [-0.124, 1.954, 16.979], [0.765, 8.88, 16.98], [-1.011, 6.36, 16.971], [3.443, 6.996, 16.981], [-0.565, 4.161, 18.48], [1.212, 6.682, 18.489], [2.998, 9.202, 18.477], [2.103, 2.264, 18.476], [3.886, 4.789, 18.495], [5.668, 7.313, 18.485], [-3.245, 6.047, 18.485], [-1.456, 8.563, 18.477], [0.32, 11.089, 18.492], [-0.124, 1.958, 20.115], [1.661, 4.476, 20.113], [3.436, 6.99, 20.117], [-5.471, 5.735, 20.103], [-3.687, 8.259, 20.114], [6.119, 5.106, 20.112], [-2.795, 3.838, 20.107], [-1.017, 6.361, 20.107], [0.766, 8.882, 20.117]]}}, {"contact_face": "(100)", "contact_strains_percent": [3.9, -2.0], "area_angstrom2": 91.0, "formula": "As54Ga52Mo72", "electron_barrier_eV": 0.62, "hole_barrier_eV": 0.61, "interface_energy_J_per_m2": 1.33, "rough_electron_barriers_at_the_semiconductors_upper_and_lower_faces_from_the_field_in_its_middle_eV": [0.78, 0.46], "k_mesh": [4, 2, 1], "largest_force_eV_per_angstrom": 0.11, "relaxation_settled": true, "thickest_mixed_layer_angstrom": 0.0, "contact_atoms": 72, "contact_atoms_over_3.6_angstrom_from_the_semiconductors": 36, "structure_from_the_learned_potential": {"lattice_angstrom": [[4.01, 5.671, 0.0], [-12.029, 5.671, 0.0], [-4.897, 2.879, 38.791]], "species": ["Mo", "Mo", "Mo", "Mo", "Mo", "Mo", "Mo", "Mo", "Mo", "Mo", "Mo", "Mo", "Mo", "Mo", "Mo", "Mo", "Mo", "Mo", "Mo", "Mo", "Mo", "Mo", "Mo", "Mo", "Mo", "Mo", "Mo", "As", "As", "Ga", "As", "Ga", "Ga", "As", "As", "Ga", "As", "As", "Ga", "As", "As", "Ga", "Ga", "Ga", "Ga", "Ga", "Ga", "As", "Ga", "As", "As", "As", "Ga", "As", "Ga", "As", "Ga", "As", "Ga", "As", "Ga", "As", "Ga", "As", "Ga", "As", "Ga", "As", "Ga", "As", "Ga", "As", "Ga", "As", "Ga", "As", "Ga", "As", "Ga", "As", "Ga", "As", "Ga", "As", "Ga", "As", "Ga", "As", "Ga", "As", "Ga", "As", "Ga", "As", "Ga", "As", "Ga", "As", "Ga", "As", "Ga", "As", "Ga", "As", "Ga", "As", "Ga", "As", "As", "As", "As", "As", "Ga", "Ga", "Ga", "Ga", "Ga", "Ga", "Ga", "Ga", "As", "As", "As", "As", "Ga", "As", "As", "Ga", "Ga", "Ga", "As", "As", "As", "Mo", "Mo", "Mo", "Mo", "Mo", "Mo", "Mo", "Mo", "Mo", "Mo", "Mo", "Mo", "Mo", "Mo", "Mo", "Mo", "Mo", "Mo", "Mo", "Mo", "Mo", "Mo", "Mo", "Mo", "Mo", "Mo", "Mo", "Mo", "Mo", "Mo", "Mo", "Mo", "Mo", "Mo", "Mo", "Mo", "Mo", "Mo", "Mo", "Mo", "Mo", "Mo", "Mo", "Mo", "Mo"], "cartesian_positions_angstrom": [[-8.881, 10.175, -17.093], [0.038, 5.144, -17.087], [-6.196, 6.411, -17.073], [-9.324, 7.036, -17.079], [-3.067, 5.778, -17.063], [-3.527, 2.618, -17.072], [-0.417, 1.992, -17.066], [-2.632, 8.921, -17.054], [-5.757, 9.549, -17.047], [-4.86, 4.538, -15.505], [-7.997, 5.133, -15.507], [-11.117, 5.756, -15.514], [-4.401, 7.674, -15.507], [1.34, 3.24, -15.487], [-1.741, 3.897, -15.492], [-7.565, 8.285, -15.477], [1.839, 6.387, -15.479], [-1.275, 7.045, -15.476], [0.039, 5.128, -13.971], [-8.903, 10.149, -13.979], [-6.196, 6.364, -13.971], [-9.339, 6.917, -13.98], [-3.094, 5.81, -13.944], [-3.532, 2.724, -13.95], [-0.372, 1.971, -13.934], [-5.765, 9.584, -13.898], [-2.645, 9.055, -13.879], [-4.433, 7.704, -12.736], [-1.658, 3.852, -12.636], [-1.221, 7.085, -12.513], [-11.25, 5.708, -12.505], [1.716, 6.463, -12.514], [-7.571, 8.247, -12.558], [-8.021, 5.214, -12.461], [-4.783, 4.509, -12.458], [1.528, 3.132, -12.392], [-6.083, 7.307, -10.111], [-2.04, 6.933, -10.121], [-4.237, 5.633, -10.152], [-9.998, 7.453, -10.044], [-1.988, 1.338, -10.049], [-8.051, 5.893, -9.977], [-11.845, 5.876, -9.932], [0.002, 5.805, -9.565], [-2.036, 8.481, -8.088], [-2.082, 2.826, -8.03], [-5.986, 8.498, -8.002], [-4.067, 4.255, -8.098], [-9.924, 8.57, -7.939], [-8.03, 4.282, -8.085], [-7.929, 9.976, -8.034], [-0.008, 4.121, -7.912], [-8.019, 5.671, -6.015], [-6.015, 7.088, -6.015], [-4.01, 5.671, -6.015], [-2.005, 7.088, -6.015], [0.0, 0.0, -6.015], [-10.024, 7.088, -6.015], [0.0, 5.671, -6.015], [-2.005, 1.418, -6.015], [-6.015, 8.506, -4.01], [-8.019, 4.253, -4.01], [-6.015, 2.835, -4.01], [-4.01, 4.253, -4.01], [2.005, 2.835, -4.01], [-8.019, 9.924, -4.01], [-2.005, 2.835, -4.01], [0.0, 4.253, -4.01], [-8.019, 5.671, -2.005], [-6.015, 7.088, -2.005], [-4.01, 5.671, -2.005], [-2.005, 7.088, -2.005], [-12.029, 5.671, -2.005], [-10.024, 7.088, -2.005], [0.0, 5.671, -2.005], [-2.005, 1.418, -2.005], [-6.015, 8.506, 0.0], [-8.019, 4.253, 0.0], [-6.015, 2.835, 0.0], [-4.01, 4.253, 0.0], [2.005, 2.835, 0.0], [-8.019, 9.924, 0.0], [-2.005, 2.835, 0.0], [0.0, 4.253, 0.0], [-8.019, 5.671, 2.005], [-6.015, 7.088, 2.005], [-4.01, 5.671, 2.005], [-2.005, 7.088, 2.005], [0.0, 0.0, 2.005], [-10.024, 7.088, 2.005], [0.0, 5.671, 2.005], [-2.005, 1.418, 2.005], [-6.015, 8.506, 4.01], [-8.019, 4.253, 4.01], [-6.015, 2.835, 4.01], [-4.01, 4.253, 4.01], [-10.024, 8.506, 4.01], [-8.019, 9.924, 4.01], [-2.005, 2.835, 4.01], [0.0, 4.253, 4.01], [-8.019, 5.671, 6.015], [-6.015, 7.088, 6.015], [-4.01, 5.671, 6.015], [-2.005, 7.088, 6.015], [0.0, 0.0, 6.015], [-10.024, 7.088, 6.015], [0.0, 5.671, 6.015], [-2.005, 1.418, 6.015], [-0.035, 4.146, 7.898], [-7.965, 9.989, 8.052], [-4.083, 4.204, 8.058], [-7.954, 4.319, 8.11], [-9.981, 8.572, 7.922], [-5.949, 8.597, 7.991], [-2.08, 2.816, 8.024], [-2.022, 8.401, 8.118], [-11.925, 6.014, 9.86], [0.082, 5.279, 10.018], [-8.084, 6.007, 9.958], [-4.209, 5.638, 10.035], [-2.125, 1.294, 9.97], [-1.973, 6.762, 10.028], [-10.016, 7.493, 10.044], [-5.946, 7.32, 10.083], [0.816, 3.841, 12.111], [-5.17, 4.823, 12.388], [-8.432, 5.355, 12.4], [-1.711, 7.439, 12.387], [-4.852, 7.965, 12.41], [1.338, 6.82, 12.441], [-11.7, 6.111, 12.512], [-2.067, 4.239, 12.622], [-8.007, 8.646, 12.61], [-9.775, 7.286, 13.836], [-7.073, 3.652, 13.804], [-6.684, 6.692, 13.845], [-6.221, 9.927, 13.846], [-0.781, 2.36, 13.899], [-3.953, 3.035, 13.885], [2.666, 4.816, 13.904], [-3.533, 6.116, 13.915], [-0.405, 5.574, 14.001], [-4.85, 8.015, 15.382], [-8.002, 8.623, 15.408], [-8.414, 5.496, 15.406], [0.916, 3.589, 15.425], [-1.713, 7.401, 15.416], [-11.538, 6.101, 15.432], [-5.303, 4.875, 15.429], [1.413, 6.766, 15.448], [-2.179, 4.263, 15.449], [-9.757, 7.383, 16.992], [-6.203, 9.894, 16.978], [-3.083, 9.274, 16.979], [-6.642, 6.756, 16.978], [-3.966, 2.981, 17.007], [-0.843, 2.351, 17.015], [2.722, 4.864, 17.013], [-3.515, 6.134, 17.015], [-0.392, 5.499, 17.056], [0.942, 3.605, 18.564], [-11.539, 6.125, 18.561], [-7.974, 8.643, 18.557], [-2.18, 4.239, 18.572], [1.383, 6.759, 18.575], [-5.304, 4.871, 18.553], [-1.742, 7.392, 18.549], [-8.422, 5.494, 18.542], [-4.86, 8.019, 18.537], [-0.402, 5.496, 20.18], [-0.846, 2.348, 20.174], [2.721, 4.87, 20.163], [-3.525, 6.128, 20.165], [-3.975, 2.975, 20.164], [-6.639, 6.76, 20.152], [-3.083, 9.281, 20.161], [-9.752, 7.389, 20.167], [-6.193, 9.912, 20.163]]}, "structure_relaxed_in_r2scan": {"lattice_angstrom": [[4.01, 5.671, 0.0], [-12.029, 5.671, 0.0], [-4.933, 2.878, 38.693]], "species": ["Mo", "Mo", "Mo", "Mo", "Mo", "Mo", "Mo", "Mo", "Mo", "Mo", "Mo", "Mo", "Mo", "Mo", "Mo", "Mo", "Mo", "Mo", "Mo", "Mo", "Mo", "Mo", "Mo", "Mo", "Mo", "Mo", "Mo", "As", "As", "Ga", "As", "Ga", "Ga", "As", "As", "Ga", "As", "As", "Ga", "As", "As", "Ga", "Ga", "Ga", "Ga", "Ga", "Ga", "As", "Ga", "As", "As", "As", "Ga", "As", "Ga", "As", "Ga", "As", "Ga", "As", "Ga", "As", "Ga", "As", "Ga", "As", "Ga", "As", "Ga", "As", "Ga", "As", "Ga", "As", "Ga", "As", "Ga", "As", "Ga", "As", "Ga", "As", "Ga", "As", "Ga", "As", "Ga", "As", "Ga", "As", "Ga", "As", "Ga", "As", "Ga", "As", "Ga", "As", "Ga", "As", "Ga", "As", "Ga", "As", "Ga", "As", "Ga", "As", "As", "As", "As", "As", "Ga", "Ga", "Ga", "Ga", "Ga", "Ga", "Ga", "Ga", "As", "As", "As", "As", "Ga", "As", "As", "Ga", "Ga", "Ga", "As", "As", "As", "Mo", "Mo", "Mo", "Mo", "Mo", "Mo", "Mo", "Mo", "Mo", "Mo", "Mo", "Mo", "Mo", "Mo", "Mo", "Mo", "Mo", "Mo", "Mo", "Mo", "Mo", "Mo", "Mo", "Mo", "Mo", "Mo", "Mo", "Mo", "Mo", "Mo", "Mo", "Mo", "Mo", "Mo", "Mo", "Mo", "Mo", "Mo", "Mo", "Mo", "Mo", "Mo", "Mo", "Mo", "Mo"], "cartesian_positions_angstrom": [[-8.865, 10.182, -17.058], [0.058, 5.141, -17.05], [-6.182, 6.405, -17.048], [-9.31, 7.029, -17.043], [-3.053, 5.773, -17.062], [-3.505, 2.617, -17.056], [-0.399, 1.996, -17.051], [-2.602, 8.926, -17.044], [-5.735, 9.554, -17.037], [-4.84, 4.525, -15.467], [-7.965, 5.142, -15.448], [-11.084, 5.757, -15.443], [-4.385, 7.673, -15.429], [1.364, 3.246, -15.429], [-1.715, 3.886, -15.412], [-7.547, 8.289, -15.421], [1.852, 6.393, -15.428], [-1.257, 7.027, -15.429], [0.048, 5.104, -13.917], [-8.872, 10.146, -13.979], [-6.128, 6.347, -13.959], [-9.325, 6.933, -13.939], [-3.085, 5.787, -13.993], [-3.504, 2.732, -13.964], [-0.367, 1.96, -13.974], [-5.716, 9.57, -13.935], [-2.638, 9.027, -13.913], [-4.388, 7.69, -12.611], [-1.617, 3.796, -12.41], [-1.247, 7.052, -12.484], [-11.259, 5.689, -12.465], [1.732, 6.504, -12.469], [-7.455, 8.256, -12.442], [-8.008, 5.203, -12.451], [-4.75, 4.477, -12.418], [1.55, 3.163, -12.321], [-6.16, 7.289, -10.092], [-2.054, 6.962, -10.105], [-4.25, 5.669, -10.116], [-10.042, 7.492, -10.04], [-2.023, 1.255, -10.019], [-8.115, 5.861, -9.977], [-11.843, 5.867, -9.923], [-0.055, 5.738, -9.545], [-2.046, 8.481, -8.081], [-2.106, 2.798, -8.054], [-6.009, 8.498, -8.002], [-4.074, 4.255, -8.084], [-9.935, 8.583, -7.93], [-8.048, 4.275, -8.071], [-7.936, 9.984, -8.02], [-0.039, 4.087, -7.874], [-8.019, 5.671, -6.015], [-6.015, 7.088, -6.015], [-4.01, 5.671, -6.015], [-2.005, 7.088, -6.015], [0.0, 0.0, -6.015], [-10.024, 7.088, -6.015], [0.0, 5.671, -6.015], [-2.005, 1.418, -6.015], [-6.015, 8.506, -4.01], [-8.019, 4.253, -4.01], [-6.015, 2.835, -4.01], [-4.01, 4.253, -4.01], [2.005, 2.835, -4.01], [-8.019, 9.924, -4.01], [-2.005, 2.835, -4.01], [0.0, 4.253, -4.01], [-8.019, 5.671, -2.005], [-6.015, 7.088, -2.005], [-4.01, 5.671, -2.005], [-2.005, 7.088, -2.005], [-12.029, 5.671, -2.005], [-10.024, 7.088, -2.005], [0.0, 5.671, -2.005], [-2.005, 1.418, -2.005], [-6.015, 8.506, 0.0], [-8.019, 4.253, 0.0], [-6.015, 2.835, 0.0], [-4.01, 4.253, 0.0], [2.005, 2.835, 0.0], [-8.019, 9.924, 0.0], [-2.005, 2.835, 0.0], [0.0, 4.253, 0.0], [-8.019, 5.671, 2.005], [-6.015, 7.088, 2.005], [-4.01, 5.671, 2.005], [-2.005, 7.088, 2.005], [0.0, 0.0, 2.005], [-10.024, 7.088, 2.005], [0.0, 5.671, 2.005], [-2.005, 1.418, 2.005], [-6.015, 8.506, 4.01], [-8.019, 4.253, 4.01], [-6.015, 2.835, 4.01], [-4.01, 4.253, 4.01], [-10.024, 8.506, 4.01], [-8.019, 9.924, 4.01], [-2.005, 2.835, 4.01], [0.0, 4.253, 4.01], [-8.019, 5.671, 6.015], [-6.015, 7.088, 6.015], [-4.01, 5.671, 6.015], [-2.005, 7.088, 6.015], [0.0, 0.0, 6.015], [-10.024, 7.088, 6.015], [0.0, 5.671, 6.015], [-2.005, 1.418, 6.015], [-0.035, 4.117, 7.867], [-7.952, 9.99, 8.047], [-4.061, 4.188, 8.014], [-7.947, 4.338, 8.113], [-9.962, 8.576, 7.922], [-5.935, 8.595, 8.0], [-2.076, 2.785, 8.037], [-2.023, 8.412, 8.112], [-11.927, 5.997, 9.876], [0.101, 5.229, 9.983], [-8.054, 6.027, 9.972], [-4.127, 5.618, 9.979], [-2.134, 1.275, 9.98], [-1.92, 6.778, 10.008], [-10.017, 7.501, 10.048], [-5.893, 7.299, 10.067], [0.798, 3.808, 12.096], [-5.162, 4.767, 12.343], [-8.457, 5.344, 12.391], [-1.751, 7.435, 12.363], [-4.872, 7.979, 12.354], [1.333, 6.872, 12.42], [-11.74, 6.165, 12.495], [-2.099, 4.152, 12.464], [-7.998, 8.69, 12.495], [-9.788, 7.329, 13.799], [-7.086, 3.651, 13.848], [-6.717, 6.73, 13.867], [-6.24, 9.92, 13.88], [-0.827, 2.363, 13.96], [-3.978, 3.033, 13.93], [2.673, 4.816, 13.908], [-3.576, 6.112, 13.923], [-0.445, 5.555, 13.97], [-4.879, 8.008, 15.35], [-8.021, 8.626, 15.341], [-8.441, 5.499, 15.357], [0.897, 3.618, 15.391], [-1.744, 7.39, 15.37], [-11.553, 6.108, 15.378], [-5.33, 4.874, 15.38], [1.378, 6.78, 15.41], [-2.204, 4.27, 15.39], [-9.784, 7.39, 16.972], [-6.213, 9.905, 16.969], [-3.095, 9.277, 16.975], [-6.667, 6.757, 16.975], [-3.983, 2.983, 17.001], [-0.867, 2.351, 17.005], [2.699, 4.872, 16.992], [-3.545, 6.138, 17.001], [-0.422, 5.5, 17.027], [0.922, 3.607, 18.513], [-11.56, 6.122, 18.504], [-7.995, 8.648, 18.486], [-2.203, 4.241, 18.518], [1.363, 6.759, 18.525], [-5.328, 4.87, 18.499], [-1.763, 7.397, 18.506], [-8.443, 5.498, 18.486], [-4.879, 8.025, 18.492], [-0.418, 5.492, 20.151], [-0.867, 2.346, 20.141], [2.703, 4.87, 20.138], [-3.537, 6.127, 20.134], [-3.993, 2.972, 20.132], [-6.658, 6.764, 20.127], [-3.103, 9.282, 20.125], [-9.772, 7.392, 20.124], [-6.214, 9.913, 20.121]]}}, {"contact_face": "(110)", "contact_strains_percent": [3.3, -3.6], "area_angstrom2": 91.0, "formula": "As57Ga56Mo79", "electron_barrier_eV": 0.22, "hole_barrier_eV": 1.0, "interface_energy_J_per_m2": 1.43, "rough_electron_barriers_at_the_semiconductors_upper_and_lower_faces_from_the_field_in_its_middle_eV": [0.16, 0.28], "k_mesh": [4, 2, 1], "largest_force_eV_per_angstrom": 0.034, "relaxation_settled": true, "thickest_mixed_layer_angstrom": 0.3, "contact_atoms": 79, "contact_atoms_over_3.6_angstrom_from_the_semiconductors": 52, "structure_from_the_learned_potential": {"lattice_angstrom": [[4.01, 5.671, 0.0], [-12.029, 5.671, 0.0], [1.856, -3.645, 41.776]], "species": ["Mo", "Mo", "Mo", "Mo", "Mo", "Mo", "Mo", "Mo", "Mo", "Mo", "Mo", "Mo", "Mo", "Mo", "Mo", "Mo", "Mo", "Mo", "Mo", "Mo", "Mo", "Mo", "Mo", "Mo", "Mo", "Mo", "As", "As", "As", "As", "As", "Ga", "Ga", "Ga", "Ga", "Ga", "As", "Ga", "Ga", "Ga", "As", "As", "As", "As", "As", "As", "As", "Ga", "Ga", "Ga", "Ga", "Ga", "Ga", "Ga", "Ga", "As", "As", "As", "As", "Ga", "As", "Ga", "As", "Ga", "As", "Ga", "As", "Ga", "As", "Ga", "As", "Ga", "As", "Ga", "As", "Ga", "As", "Ga", "As", "Ga", "As", "Ga", "As", "Ga", "As", "Ga", "As", "Ga", "As", "Ga", "As", "Ga", "As", "Ga", "As", "Ga", "As", "Ga", "As", "Ga", "As", "Ga", "As", "Ga", "As", "Ga", "As", "Ga", "As", "Ga", "As", "Ga", "As", "Ga", "As", "As", "As", "As", "As", "Ga", "Ga", "Ga", "Ga", "Ga", "Ga", "Ga", "As", "As", "As", "Ga", "As", "As", "Mo", "Ga", "Ga", "As", "As", "Ga", "Ga", "As", "Mo", "Mo", "Mo", "Mo", "Mo", "Mo", "Mo", "Mo", "Mo", "Mo", "Mo", "Mo", "Mo", "Mo", "Mo", "Mo", "Mo", "Mo", "Mo", "Mo", "Mo", "Mo", "Mo", "Mo", "Mo", "Mo", "Mo", "Mo", "Mo", "Mo", "Mo", "Mo", "Mo", "Mo", "Mo", "Mo", "Mo", "Mo", "Mo", "Mo", "Mo", "Mo", "Mo", "Mo", "Mo", "Mo", "Mo", "Mo", "Mo", "Mo", "Mo", "Mo"], "cartesian_positions_angstrom": [[-0.7, 5.108, -18.554], [1.456, 2.9, -18.556], [-3.421, 4.694, -18.543], [-8.325, 6.428, -18.564], [-11.165, 5.997, -18.548], [-7.766, 9.068, -18.554], [-6.204, 4.225, -18.539], [-4.947, 9.497, -18.542], [-5.573, 6.903, -18.534], [-0.054, 7.72, -18.495], [2.122, 5.558, -18.491], [-1.3, 2.473, -18.486], [-2.813, 7.314, -18.484], [-9.421, 7.493, -16.42], [-6.068, 10.564, -16.419], [0.405, 4.019, -16.383], [-4.577, 5.773, -16.377], [-8.892, 10.107, -16.38], [-5.077, 3.234, -16.323], [-6.643, 8.021, -16.346], [-7.253, 5.365, -16.336], [0.951, 6.566, -16.321], [-2.333, 3.565, -16.247], [-1.795, 6.168, -16.201], [-3.847, 8.461, -16.12], [-0.232, 1.354, -16.086], [1.359, 2.718, -14.467], [-7.898, 7.036, -14.367], [-2.071, 7.817, -14.292], [-1.999, 1.897, -14.26], [-5.208, 7.196, -14.258], [-3.581, 4.722, -14.275], [-7.371, 10.786, -14.239], [-8.716, 4.637, -14.206], [-0.244, 5.36, -14.197], [1.929, 3.039, -12.067], [-7.9, 9.806, -12.074], [-5.895, 8.29, -11.993], [-1.981, 8.554, -11.958], [-1.968, 2.816, -11.946], [-3.945, 4.22, -11.93], [-0.092, 4.408, -11.93], [-8.046, 4.166, -11.909], [-10.056, 7.138, -10.137], [-1.947, 1.354, -10.016], [-6.028, 6.971, -9.99], [-2.012, 7.127, -9.986], [-7.961, 11.284, -10.076], [-8.093, 5.686, -10.014], [-3.971, 5.674, -9.962], [-0.02, 5.751, -9.926], [-10.018, 8.496, -8.045], [-6.024, 8.484, -8.021], [-1.974, 2.812, -8.017], [-2.022, 8.544, -7.987], [-8.007, 9.912, -8.04], [-8.056, 4.26, -8.021], [0.01, 4.246, -8.01], [-3.984, 4.224, -8.005], [-8.019, 5.671, -6.015], [-6.015, 7.088, -6.015], [-4.01, 5.671, -6.015], [-2.005, 7.088, -6.015], [0.0, 0.0, -6.015], [-10.024, 7.088, -6.015], [0.0, 5.671, -6.015], [-2.005, 1.418, -6.015], [-6.015, 8.506, -4.01], [-8.019, 4.253, -4.01], [-6.015, 2.835, -4.01], [-4.01, 4.253, -4.01], [2.005, 2.835, -4.01], [-8.019, 9.924, -4.01], [-2.005, 2.835, -4.01], [0.0, 4.253, -4.01], [-8.019, 5.671, -2.005], [-6.015, 7.088, -2.005], [-4.01, 5.671, -2.005], [-2.005, 7.088, -2.005], [-12.029, 5.671, -2.005], [-10.024, 7.088, -2.005], [0.0, 5.671, -2.005], [-2.005, 1.418, -2.005], [-6.015, 8.506, 0.0], [-8.019, 4.253, 0.0], [-6.015, 2.835, 0.0], [-4.01, 4.253, 0.0], [2.005, 2.835, 0.0], [-8.019, 9.924, 0.0], [-2.005, 2.835, 0.0], [0.0, 4.253, 0.0], [-8.019, 5.671, 2.005], [-6.015, 7.088, 2.005], [-4.01, 5.671, 2.005], [-2.005, 7.088, 2.005], [0.0, 0.0, 2.005], [-10.024, 7.088, 2.005], [0.0, 5.671, 2.005], [-2.005, 1.418, 2.005], [-6.015, 8.506, 4.01], [-8.019, 4.253, 4.01], [-6.015, 2.835, 4.01], [-4.01, 4.253, 4.01], [-10.024, 8.506, 4.01], [-8.019, 9.924, 4.01], [-2.005, 2.835, 4.01], [0.0, 4.253, 4.01], [-8.019, 5.671, 6.015], [-6.015, 7.088, 6.015], [-4.01, 5.671, 6.015], [-2.005, 7.088, 6.015], [0.0, 0.0, 6.015], [-10.024, 7.088, 6.015], [0.0, 5.671, 6.015], [-2.005, 1.418, 6.015], [-4.029, 4.209, 7.969], [-8.035, 4.217, 8.029], [0.042, 4.22, 8.023], [-8.029, 9.97, 8.101], [-1.99, 2.879, 7.952], [-2.04, 8.508, 7.986], [-6.049, 8.535, 7.997], [-9.97, 8.478, 8.033], [-4.022, 5.576, 9.928], [0.024, 5.638, 9.998], [-8.074, 11.515, 10.042], [-6.04, 7.022, 9.961], [-2.08, 1.534, 9.955], [-2.02, 7.042, 9.969], [-7.997, 5.472, 10.115], [-9.934, 7.028, 10.05], [-4.26, 4.566, 12.18], [-4.09, 7.165, 12.162], [-1.965, 2.55, 12.171], [-9.409, 7.963, 12.24], [-7.852, 4.068, 12.258], [0.062, 4.588, 12.252], [-6.776, 7.558, 12.242], [-1.392, 7.307, 12.333], [3.555, 5.434, 12.461], [-5.906, 5.419, 14.082], [1.812, 4.072, 14.096], [-3.748, 3.168, 14.187], [-3.074, 5.871, 14.203], [-5.226, 8.1, 14.272], [-0.285, 6.205, 14.316], [-2.509, 8.511, 14.32], [-1.558, 1.029, 14.349], [-1.0, 3.599, 14.364], [-10.879, 7.117, 14.362], [-8.704, 5.057, 14.395], [-7.365, 10.144, 14.436], [-8.062, 7.599, 14.426], [-4.795, 4.337, 16.414], [-4.187, 6.916, 16.436], [0.132, 2.565, 16.502], [-7.573, 3.91, 16.489], [-2.051, 4.73, 16.494], [0.735, 5.16, 16.504], [-1.418, 7.372, 16.486], [3.479, 5.578, 16.519], [-6.932, 6.515, 16.508], [-9.148, 8.672, 16.55], [-9.773, 6.082, 16.566], [-2.68, 2.121, 16.543], [-6.324, 9.107, 16.592], [-3.114, 5.841, 18.742], [-2.491, 8.453, 18.738], [-5.262, 8.022, 18.764], [-5.874, 5.409, 18.744], [-8.654, 4.974, 18.775], [-7.438, 10.193, 18.786], [1.804, 4.085, 18.774], [-8.056, 7.576, 18.766], [-10.853, 7.133, 18.774], [-1.585, 1.04, 18.772], [-0.35, 6.264, 18.751], [-0.968, 3.66, 18.755], [-3.739, 3.224, 18.736], [-4.189, 6.933, 21.008], [-7.586, 3.877, 20.98], [-6.372, 9.098, 21.001], [-6.98, 6.488, 21.004], [-9.762, 6.055, 21.018], [3.492, 5.602, 21.022], [0.726, 5.181, 21.017], [-9.146, 8.669, 21.011], [0.114, 2.571, 21.019], [-2.652, 2.132, 20.996], [-1.408, 7.375, 20.992], [-2.04, 4.747, 20.991], [-4.807, 4.32, 20.979]]}, "structure_relaxed_in_r2scan": {"lattice_angstrom": [[4.01, 5.671, 0.0], [-12.029, 5.671, 0.0], [1.841, -3.655, 41.772]], "species": ["Mo", "Mo", "Mo", "Mo", "Mo", "Mo", "Mo", "Mo", "Mo", "Mo", "Mo", "Mo", "Mo", "Mo", "Mo", "Mo", "Mo", "Mo", "Mo", "Mo", "Mo", "Mo", "Mo", "Mo", "Mo", "Mo", "As", "As", "As", "As", "As", "Ga", "Ga", "Ga", "Ga", "Ga", "As", "Ga", "Ga", "Ga", "As", "As", "As", "As", "As", "As", "As", "Ga", "Ga", "Ga", "Ga", "Ga", "Ga", "Ga", "Ga", "As", "As", "As", "As", "Ga", "As", "Ga", "As", "Ga", "As", "Ga", "As", "Ga", "As", "Ga", "As", "Ga", "As", "Ga", "As", "Ga", "As", "Ga", "As", "Ga", "As", "Ga", "As", "Ga", "As", "Ga", "As", "Ga", "As", "Ga", "As", "Ga", "As", "Ga", "As", "Ga", "As", "Ga", "As", "Ga", "As", "Ga", "As", "Ga", "As", "Ga", "As", "Ga", "As", "Ga", "As", "Ga", "As", "Ga", "As", "As", "As", "As", "As", "Ga", "Ga", "Ga", "Ga", "Ga", "Ga", "Ga", "As", "As", "As", "Ga", "As", "As", "Mo", "Ga", "Ga", "As", "As", "Ga", "Ga", "As", "Mo", "Mo", "Mo", "Mo", "Mo", "Mo", "Mo", "Mo", "Mo", "Mo", "Mo", "Mo", "Mo", "Mo", "Mo", "Mo", "Mo", "Mo", "Mo", "Mo", "Mo", "Mo", "Mo", "Mo", "Mo", "Mo", "Mo", "Mo", "Mo", "Mo", "Mo", "Mo", "Mo", "Mo", "Mo", "Mo", "Mo", "Mo", "Mo", "Mo", "Mo", "Mo", "Mo", "Mo", "Mo", "Mo", "Mo", "Mo", "Mo", "Mo", "Mo", "Mo"], "cartesian_positions_angstrom": [[-0.683, 5.119, -18.56], [1.492, 2.936, -18.578], [-3.406, 4.706, -18.551], [-8.317, 6.44, -18.582], [-11.126, 6.02, -18.564], [-7.751, 9.071, -18.568], [-6.195, 4.253, -18.56], [-4.94, 9.505, -18.571], [-5.567, 6.908, -18.568], [-0.034, 7.741, -18.513], [2.138, 5.566, -18.512], [-1.272, 2.496, -18.489], [-2.8, 7.326, -18.498], [-9.404, 7.527, -16.436], [-6.06, 10.577, -16.431], [0.464, 4.004, -16.382], [-4.552, 5.813, -16.396], [-8.836, 10.144, -16.369], [-5.064, 3.239, -16.351], [-6.61, 8.03, -16.366], [-7.246, 5.393, -16.348], [0.973, 6.572, -16.353], [-2.337, 3.575, -16.253], [-1.756, 6.211, -16.246], [-3.844, 8.478, -16.195], [-0.226, 1.379, -16.146], [1.39, 2.693, -14.439], [-7.952, 7.104, -14.349], [-2.089, 7.831, -14.327], [-1.985, 1.906, -14.291], [-5.252, 7.138, -14.279], [-3.619, 4.686, -14.295], [-7.365, 10.858, -14.232], [-8.683, 4.63, -14.22], [-0.286, 5.322, -14.239], [1.936, 3.077, -12.054], [-7.904, 9.876, -12.049], [-5.955, 8.296, -11.965], [-1.992, 8.559, -11.984], [-1.96, 2.798, -11.964], [-3.95, 4.214, -11.946], [-0.11, 4.43, -11.957], [-8.072, 4.158, -11.919], [-10.047, 7.167, -10.112], [-1.961, 1.36, -10.003], [-6.04, 6.964, -9.957], [-2.028, 7.132, -9.99], [-7.958, 11.316, -10.05], [-8.109, 5.676, -10.017], [-3.976, 5.662, -9.98], [-0.036, 5.75, -9.941], [-10.019, 8.508, -8.041], [-6.027, 8.486, -8.02], [-1.982, 2.818, -8.023], [-2.028, 8.542, -8.002], [-8.004, 9.924, -8.028], [-8.059, 4.263, -8.013], [0.005, 4.257, -8.007], [-3.99, 4.232, -8.002], [-8.019, 5.671, -6.015], [-6.015, 7.088, -6.015], [-4.01, 5.671, -6.015], [-2.005, 7.088, -6.015], [0.0, 0.0, -6.015], [-10.024, 7.088, -6.015], [0.0, 5.671, -6.015], [-2.005, 1.418, -6.015], [-6.015, 8.506, -4.01], [-8.019, 4.253, -4.01], [-6.015, 2.835, -4.01], [-4.01, 4.253, -4.01], [2.005, 2.835, -4.01], [-8.019, 9.924, -4.01], [-2.005, 2.835, -4.01], [0.0, 4.253, -4.01], [-8.019, 5.671, -2.005], [-6.015, 7.088, -2.005], [-4.01, 5.671, -2.005], [-2.005, 7.088, -2.005], [-12.029, 5.671, -2.005], [-10.024, 7.088, -2.005], [0.0, 5.671, -2.005], [-2.005, 1.418, -2.005], [-6.015, 8.506, 0.0], [-8.019, 4.253, 0.0], [-6.015, 2.835, 0.0], [-4.01, 4.253, 0.0], [2.005, 2.835, 0.0], [-8.019, 9.924, 0.0], [-2.005, 2.835, 0.0], [0.0, 4.253, 0.0], [-8.019, 5.671, 2.005], [-6.015, 7.088, 2.005], [-4.01, 5.671, 2.005], [-2.005, 7.088, 2.005], [0.0, 0.0, 2.005], [-10.024, 7.088, 2.005], [0.0, 5.671, 2.005], [-2.005, 1.418, 2.005], [-6.015, 8.506, 4.01], [-8.019, 4.253, 4.01], [-6.015, 2.835, 4.01], [-4.01, 4.253, 4.01], [-10.024, 8.506, 4.01], [-8.019, 9.924, 4.01], [-2.005, 2.835, 4.01], [0.0, 4.253, 4.01], [-8.019, 5.671, 6.015], [-6.015, 7.088, 6.015], [-4.01, 5.671, 6.015], [-2.005, 7.088, 6.015], [0.0, 0.0, 6.015], [-10.024, 7.088, 6.015], [0.0, 5.671, 6.015], [-2.005, 1.418, 6.015], [-4.028, 4.209, 7.953], [-8.023, 4.219, 7.998], [0.042, 4.215, 8.0], [-8.023, 9.982, 8.087], [-1.994, 2.872, 7.965], [-2.031, 8.494, 8.008], [-6.042, 8.536, 8.011], [-9.964, 8.487, 8.029], [-4.024, 5.571, 9.926], [0.032, 5.603, 10.008], [-8.066, 11.533, 10.047], [-6.018, 7.036, 9.97], [-2.096, 1.537, 9.967], [-2.012, 7.024, 9.986], [-7.986, 5.465, 10.101], [-9.92, 7.043, 10.011], [-4.366, 4.586, 12.183], [-4.101, 7.182, 12.151], [-2.064, 2.492, 12.214], [-9.454, 7.938, 12.234], [-7.922, 4.073, 12.213], [0.053, 4.604, 12.284], [-6.789, 7.515, 12.24], [-1.383, 7.378, 12.321], [3.612, 5.439, 12.453], [-5.917, 5.426, 14.169], [1.788, 4.084, 14.155], [-3.747, 3.214, 14.23], [-3.089, 5.865, 14.2], [-5.252, 8.089, 14.285], [-0.33, 6.228, 14.302], [-2.55, 8.504, 14.326], [-1.546, 1.032, 14.344], [-1.017, 3.603, 14.38], [-10.87, 7.129, 14.342], [-8.692, 5.022, 14.397], [-7.384, 10.173, 14.468], [-8.061, 7.602, 14.418], [-4.806, 4.345, 16.437], [-4.192, 6.933, 16.455], [0.114, 2.566, 16.509], [-7.592, 3.91, 16.518], [-2.047, 4.758, 16.519], [0.741, 5.183, 16.501], [-1.425, 7.38, 16.502], [3.488, 5.611, 16.55], [-6.952, 6.516, 16.524], [-9.152, 8.681, 16.561], [-9.779, 6.083, 16.586], [-2.693, 2.13, 16.542], [-6.344, 9.116, 16.621], [-3.12, 5.848, 18.729], [-2.497, 8.457, 18.727], [-5.267, 8.031, 18.753], [-5.885, 5.42, 18.738], [-8.659, 4.986, 18.781], [-7.443, 10.201, 18.788], [1.799, 4.095, 18.764], [-8.068, 7.583, 18.79], [-10.849, 7.148, 18.779], [-1.587, 1.052, 18.77], [-0.344, 6.284, 18.759], [-0.968, 3.674, 18.744], [-3.746, 3.228, 18.739], [-4.19, 6.942, 20.978], [-7.589, 3.884, 20.971], [-6.374, 9.108, 21.0], [-6.975, 6.502, 20.992], [-9.765, 6.062, 21.012], [3.49, 5.615, 21.011], [0.728, 5.192, 21.005], [-9.145, 8.682, 21.012], [0.112, 2.572, 21.013], [-2.649, 2.147, 20.988], [-1.413, 7.373, 20.974], [-2.042, 4.75, 20.978], [-4.816, 4.322, 20.967]]}}, {"contact_face": "(110)", "contact_strains_percent": [3.9, 3.9], "area_angstrom2": 45.5, "formula": "As26Ga28Mo40", "electron_barrier_eV": 0.36, "hole_barrier_eV": 0.87, "interface_energy_J_per_m2": 1.33, "k_mesh": [6, 4, 1], "largest_force_eV_per_angstrom": 0.113, "relaxation_settled": true, "thickest_mixed_layer_angstrom": 0.2, "contact_atoms": 40, "contact_atoms_over_3.6_angstrom_from_the_semiconductors": 22, "structure_from_the_learned_potential": {"lattice_angstrom": [[0.0, 5.671, 0.0], [-8.019, 0.0, 0.0], [-2.14, 1.623, 41.302]], "species": ["Mo", "Mo", "Mo", "Mo", "Mo", "Mo", "Ga", "Mo", "Mo", "Mo", "Mo", "Mo", "Ga", "As", "Ga", "As", "As", "As", "Ga", "Ga", "Ga", "Ga", "As", "As", "Ga", "As", "Ga", "As", "Ga", "As", "Ga", "As", "Ga", "As", "Ga", "As", "Ga", "As", "Ga", "As", "Ga", "As", "Ga", "As", "Ga", "As", "Ga", "As", "Ga", "As", "Ga", "As", "As", "As", "Ga", "Ga", "Ga", "As", "Ga", "As", "As", "Ga", "As", "Ga", "Mo", "Mo", "Mo", "Mo", "Mo", "Ga", "Mo", "Mo", "Mo", "Mo", "Mo", "Mo", "Mo", "Mo", "Mo", "Mo", "Mo", "Mo", "Mo", "Mo", "Mo", "Mo", "Mo", "Mo", "Mo", "Mo", "Mo", "Mo", "Mo", "Mo"], "cartesian_positions_angstrom": [[-3.723, 3.034, -16.4], [-6.356, 2.025, -16.373], [-0.95, 1.08, -16.311], [-3.641, 5.832, -16.31], [-6.363, 4.847, -16.326], [-1.016, 3.91, -16.284], [-2.516, 2.16, -14.306], [-5.016, 1.03, -14.248], [-5.061, 3.794, -14.23], [-7.581, 5.854, -14.204], [-7.683, 3.016, -14.125], [-2.275, 4.966, -14.064], [-1.088, 1.515, -12.374], [-4.16, 5.119, -12.349], [-6.125, 2.167, -12.23], [-0.525, 4.514, -12.174], [-1.989, 1.451, -10.057], [-6.077, 1.391, -9.939], [-4.014, 5.755, -10.007], [-0.066, 5.616, -9.925], [-1.992, 2.846, -8.02], [-6.004, 2.852, -7.987], [-3.997, 4.258, -8.06], [-8.012, 4.215, -7.972], [-4.01, 0.0, -6.015], [-6.015, 1.418, -6.015], [0.0, 0.0, -6.015], [-2.005, 1.418, -6.015], [-2.005, 2.835, -4.01], [-4.01, 4.253, -4.01], [-6.015, 2.835, -4.01], [0.0, 4.253, -4.01], [0.0, 0.0, -2.005], [-2.005, 1.418, -2.005], [-4.01, 0.0, -2.005], [-6.015, 1.418, -2.005], [-6.015, 2.835, 0.0], [0.0, 4.253, 0.0], [-2.005, 2.835, 0.0], [-4.01, 4.253, 0.0], [-4.01, 0.0, 2.005], [-6.015, 1.418, 2.005], [0.0, 0.0, 2.005], [-2.005, 1.418, 2.005], [-2.005, 2.835, 4.01], [-4.01, 4.253, 4.01], [-6.015, 2.835, 4.01], [0.0, 4.253, 4.01], [0.0, 0.0, 6.015], [-2.005, 1.418, 6.015], [-4.01, 0.0, 6.015], [-6.015, 1.418, 6.015], [-3.996, 4.196, 7.981], [-0.033, 4.284, 8.052], [-6.053, 2.866, 7.993], [-1.984, 2.826, 8.019], [-3.923, 5.699, 9.851], [-5.997, 1.32, 9.908], [-0.022, 5.641, 10.114], [-2.007, 1.517, 10.109], [-3.618, 4.912, 12.186], [-5.854, 1.926, 12.207], [-0.003, 4.344, 12.241], [-2.993, 2.368, 12.27], [-1.819, 4.507, 14.028], [-4.451, 0.797, 14.095], [-4.592, 3.63, 14.167], [-7.16, 2.784, 14.177], [-7.101, 5.688, 14.178], [-1.638, 1.632, 14.222], [-3.127, 5.576, 16.226], [-5.807, 4.635, 16.263], [-0.5, 3.651, 16.259], [-3.177, 2.736, 16.264], [-5.807, 1.795, 16.307], [-0.414, 0.781, 16.324], [-1.812, 4.598, 18.446], [-1.806, 1.769, 18.446], [-4.469, 0.822, 18.439], [-7.155, 5.545, 18.448], [-4.457, 3.678, 18.433], [-7.145, 2.736, 18.438], [-3.141, 5.554, 20.622], [-3.14, 2.718, 20.622], [-5.808, 1.772, 20.614], [-0.474, 0.833, 20.6], [-5.807, 4.604, 20.644], [-0.473, 3.664, 20.628], [-4.466, 0.842, 22.798], [-4.478, 3.668, 22.797], [-7.157, 2.699, 22.804], [-1.823, 1.759, 22.813], [-7.146, 5.567, 22.794], [-1.815, 4.614, 22.807]]}, "structure_relaxed_in_r2scan": {"lattice_angstrom": [[0.0, 5.671, 0.0], [-8.019, 0.0, 0.0], [-2.139, 1.653, 41.222]], "species": ["Mo", "Mo", "Mo", "Mo", "Mo", "Mo", "Ga", "Mo", "Mo", "Mo", "Mo", "Mo", "Ga", "As", "Ga", "As", "As", "As", "Ga", "Ga", "Ga", "Ga", "As", "As", "Ga", "As", "Ga", "As", "Ga", "As", "Ga", "As", "Ga", "As", "Ga", "As", "Ga", "As", "Ga", "As", "Ga", "As", "Ga", "As", "Ga", "As", "Ga", "As", "Ga", "As", "Ga", "As", "As", "As", "Ga", "Ga", "Ga", "As", "Ga", "As", "As", "Ga", "As", "Ga", "Mo", "Mo", "Mo", "Mo", "Mo", "Ga", "Mo", "Mo", "Mo", "Mo", "Mo", "Mo", "Mo", "Mo", "Mo", "Mo", "Mo", "Mo", "Mo", "Mo", "Mo", "Mo", "Mo", "Mo", "Mo", "Mo", "Mo", "Mo", "Mo", "Mo"], "cartesian_positions_angstrom": [[-3.718, 3.02, -16.393], [-6.358, 2.021, -16.368], [-0.94, 1.074, -16.325], [-3.652, 5.832, -16.295], [-6.367, 4.85, -16.322], [-1.007, 3.889, -16.273], [-2.488, 2.099, -14.323], [-5.045, 1.011, -14.249], [-5.051, 3.778, -14.217], [-7.628, 5.882, -14.196], [-7.696, 3.055, -14.129], [-2.357, 4.909, -14.157], [-1.006, 1.688, -12.301], [-4.198, 5.15, -12.354], [-6.038, 2.258, -12.218], [-0.574, 4.566, -12.198], [-1.985, 1.447, -10.049], [-6.098, 1.403, -9.945], [-4.035, 5.758, -10.014], [-0.071, 5.596, -9.936], [-1.993, 2.848, -8.025], [-6.001, 2.846, -7.997], [-4.0, 4.261, -8.056], [-8.009, 4.21, -7.964], [-4.01, 0.0, -6.015], [-6.015, 1.418, -6.015], [0.0, 0.0, -6.015], [-2.005, 1.418, -6.015], [-2.005, 2.835, -4.01], [-4.01, 4.253, -4.01], [-6.015, 2.835, -4.01], [0.0, 4.253, -4.01], [0.0, 0.0, -2.005], [-2.005, 1.418, -2.005], [-4.01, 0.0, -2.005], [-6.015, 1.418, -2.005], [-6.015, 2.835, 0.0], [0.0, 4.253, 0.0], [-2.005, 2.835, 0.0], [-4.01, 4.253, 0.0], [-4.01, 0.0, 2.005], [-6.015, 1.418, 2.005], [0.0, 0.0, 2.005], [-2.005, 1.418, 2.005], [-2.005, 2.835, 4.01], [-4.01, 4.253, 4.01], [-6.015, 2.835, 4.01], [0.0, 4.253, 4.01], [0.0, 0.0, 6.015], [-2.005, 1.418, 6.015], [-4.01, 0.0, 6.015], [-6.015, 1.418, 6.015], [-3.996, 4.187, 7.978], [-0.03, 4.273, 8.04], [-6.05, 2.853, 8.016], [-1.981, 2.817, 8.03], [-3.916, 5.687, 9.865], [-6.005, 1.296, 9.902], [-0.029, 5.608, 10.126], [-2.007, 1.516, 10.114], [-3.595, 4.903, 12.202], [-5.912, 1.849, 12.225], [0.046, 4.338, 12.255], [-3.075, 2.366, 12.25], [-1.772, 4.577, 14.102], [-4.438, 0.762, 14.108], [-4.576, 3.619, 14.192], [-7.139, 2.827, 14.186], [-7.105, 5.727, 14.169], [-1.673, 1.71, 14.271], [-3.126, 5.605, 16.24], [-5.798, 4.645, 16.276], [-0.488, 3.666, 16.263], [-3.192, 2.758, 16.295], [-5.808, 1.803, 16.33], [-0.418, 0.802, 16.34], [-1.813, 4.615, 18.446], [-1.798, 1.793, 18.454], [-4.478, 0.841, 18.45], [-7.158, 5.563, 18.441], [-4.461, 3.698, 18.424], [-7.143, 2.761, 18.444], [-3.137, 5.574, 20.591], [-3.139, 2.74, 20.59], [-5.808, 1.783, 20.574], [-0.474, 0.857, 20.568], [-5.808, 4.624, 20.611], [-0.467, 3.69, 20.61], [-4.46, 0.863, 22.734], [-4.484, 3.685, 22.728], [-7.156, 2.718, 22.736], [-1.822, 1.782, 22.763], [-7.147, 5.593, 22.744], [-1.801, 4.638, 22.731]]}}], "notes_on_the_results": {"notes": ["the chemical potentials given are in the middle of the range that the two crystals allow; the search could add or remove atoms at those, as if from a reservoir, and the interface energy includes what that gained; had the two crystals been their only source, with pure elements left over, the same cells would give about 1.4 J/m², or less if those elements reacted in turn", "at electron barriers under 0.23 eV the Fermi level is inside r²SCAN's own conduction band, whose electrons may hold the barrier up", "the calculated gap is 0.2 to 0.4 eV narrower than the measured one"]}, "run_times": ["structure search with the learned potential PET-MAD, 5 runs (94 to 200 atoms): 422 to 960 s each on 16 vCPUs (AMD EPYC).", "r²SCAN relaxation in our DFT code, 3 runs (94 to 178 atoms): 161 to 922 s each on 16 vCPUs (AMD EPYC, Intel Xeon).", "r²SCAN single point in our DFT code (178 atoms): 454 s on 60 vCPUs (AMD EPYC).", "r²SCAN single point in our DFT code, 2 runs (178 to 192 atoms): 84 to 169 s each on 60 vCPUs (AMD EPYC).", "r²SCAN relaxation in our DFT code (192 atoms): 261 s on 60 vCPUs (AMD EPYC).", "r²SCAN single point in our DFT code (94 atoms): 136 s on 16 vCPUs (AMD EPYC)."]}